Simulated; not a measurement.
{"formula": "CsSrVO4", "space_group": "P2_1/m", "property": "refractive index and optical absorption", "method": {"name": "r²SCAN by independent particles, moved to HSE06's gap, without excitons, local fields, phonons or spin–orbit coupling", "program": "dft", "known_error": "In our tests on 54 crystals with direct gaps over 1.2 eV, it missed the refractive index measured below the gap by 3% on average, while Abbe numbers were about a quarter too high, and absorption near the edge was often only half the measured."}, "notes": ["The onsets share the error of HSE06's gap. In our tests on 35 oxides of early transition metals to which it gave over 4 eV, HSE06's gap was always wider than the measured one, mostly an edge of absorption, by 1.0 eV on average.", "The remaining notes are on the crystal's structure and ground state.", "In a chromate or an alkali metal's vanadate, the gap in r²SCAN can be too wide, as four were by 15 to 23% in our tests."], "structure": {"cell": {"a": 6.13, "b": 5.992, "c": 7.959, "beta": 106.5}, "sites": [["Cs", "2e", 0.2117, 0.25, 0.4321], ["Sr", "2e", 0.2768, 0.25, 0.948], ["V", "2e", 0.7374, 0.25, 0.8391], ["O", "2e", 0.9061, 0.25, 0.7006], ["O", "2e", 0.9155, 0.25, 0.0461], ["O", "4f", 0.4405, 0.5231, 0.1859]], "relaxed_in": "r²SCAN", "starting_structure": "a calculated one from the Alexandria database"}, "values": {"refractive_index_at_long_wavelengths": 1.76, "electronic_permittivity": 3.09, "refractive_index_at_589_nm": 1.79, "refractive_index_at_589_nm_by_polarisation": {"along b": 1.76, "perpendicular to the ab plane": 1.78, "along a": 1.82}, "birefringence_at_long_wavelengths": 0.057, "birefringence_at_589_nm": 0.062, "abbe_number": 36, "onset_of_direct_absorption_at_1_per_μm_eV": 5.78, "onset_above_band_gap_eV": 0.11, "onset_of_direct_absorption_at_10_per_μm_eV": 5.84, "direct_absorption_at_589_nm_per_μm": 0, "efficiency_of_an_ideal_solar_cell_0.5_μm_thick_by_direct_absorption_percent": 0.0}, "ground_state": {"method": "r²SCAN", "program": "dft", "energy_above_hull_meV_per_atom": 22, "magnetic_order": "none"}, "notes_on_the_results": {"notes": ["Every transition is moved up by 1.22 eV, which makes the least direct gap 5.69 eV, as in HSE06. The band gap in HSE06 is 5.67 eV, and without phonons nothing is absorbed between the two.", "The transition across r²SCAN's least direct gap, at Γ, is forbidden or nearly so: its Kane energy 2|p|²/m is under 0.01 eV. The first transition at that point whose mean Kane energy is 1 eV or more lies 0.46 eV higher.", "The polarisations' onsets lie close together: their spread, from where one reaches 1 per μm to where all do, is 0.07 eV.", "Up to 13 eV, the mean ε₂, smoothed by 0.1 eV, has peaks of 4.2 at 6.2 eV, 5.8 at 8.5 eV, 3.9 at 9.1 eV and 2.5 at 11.8 eV."]}, "run_times": {"this_property": ["HSE06 single point with band energies (14 atoms, 24 k-points, bands at 6 k-points): 13 s on 16 vCPUs (AMD EPYC).", "r²SCAN single point with independent-particle optics (14 atoms, 60 k-points, 30-point k-mesh for the optics, 131 bands, k·p interpolation between the k-points): 75 s on 4 vCPUs (Intel Xeon).", "r²SCAN single point with independent-particle optics (14 atoms, 60 k-points, 1 k-point for the optics, 49 empty bands): 32 s on 4 vCPUs (Intel Xeon).", "Together these used 11 vCPU-minutes."]}}